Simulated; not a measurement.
{"formula": "Sr3Au3Si", "space_group": "C2/m", "property": "plasma frequency and Fermi velocity", "method": {"name": "r²SCAN", "program": "The DFT code and BoltzTraP2 26.3.1", "known_error": "In our tests on 28 metals, its plasma frequencies missed the measured ones by 13% in the median and were mostly too high, most of all in the magnets Fe and FeSn, at 1.7 and 2.6 times the measured."}, "notes": ["BoltzTraP2 interpolated the bands from 1093 irreducible k-points. The sums over the Fermi surface are at 300 K, without spin–orbit coupling. The plasma frequency is Drude's, unscreened. All electrons are taken to have one mean free path λ, which isn't calculated. Correlations that make electrons heavier are left out."], "caution": "The crystal's structure or ground state is in some doubt; see the notes after the results.", "structure": {"cell": {"a": 11.565, "b": 4.376, "c": 16.765, "beta": 114.21}, "sites": [["Sr", "4i", 0.0844, 0, 0.408], ["Sr", "4i", 0.0924, 0, 0.9209], ["Sr", "4i", 0.2742, 0, 0.2252], ["Au", "4i", 0.3784, 0, 0.4314], ["Au", "4i", 0.3795, 0, 0.9247], ["Au", "4i", 0.4304, 0, 0.7621], ["Si", "4i", 0.2198, 0, 0.627]], "relaxed_in": "r²SCAN", "starting_structure": "a calculated one from the Alexandria database"}, "values": {"plasma_frequency_eV": 2.68, "rms_fermi_velocity_1e5_m_per_s": 4.32, "resistivity_times_mean_free_path_1e-16_ohm_m2": 31.5, "lowest_plasma_frequency_eV": 1.5, "highest_plasma_frequency_eV": 3.27, "resistivity_times_mean_free_path_along_best_axis_1e-16_ohm_m2": 22.2, "resistivity_times_mean_free_path_along_worst_axis_1e-16_ohm_m2": 85.2}, "ground_state": {"method": "r²SCAN", "program": "dft", "energy_above_hull_meV_per_atom": 37, "magnetic_order": "none"}, "notes_on_the_results": {"notes": ["The plasma frequency is 3.27 eV along b, 2.94 at 12° from [101] and 1.50 at 11° from [10−1], with a root mean square of 2.68. On their own k-mesh, these sums have 0.41 states per eV and atom at the Fermi level.", "The resistivity times λ is 22.2 × 10⁻¹⁶ Ω m² along b, 26.0 at 11° from [101] and 85.2 at 12° from [10−1], with a harmonic mean of 31.5.", "The remaining notes are on the crystal's structure and ground state.", "The crystal's relaxation moved far from the starting structure."]}, "run_times": {"this_property": ["r²SCAN single point with band energies, 7 runs (14 atoms, 120 k-points): from 17 s (bands at 198 k-points) to 36 s (bands at 1,093 k-points) on 16 vCPUs, summing to 3.1 min.", "BoltzTraP2, band interpolation and Boltzmann transport, 4 runs (14 atoms, 7 bands): from 3 s (434 irreducible k-points) to 7 s (1,093 irreducible k-points) on 4 vCPUs (Intel Xeon), summing to 18 s.", "Together these used 51 vCPU-minutes."]}}